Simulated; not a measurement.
{"formula": "Sr2MnAsO6", "space_group": "I4/m", "property": "orbital make-up of the electronic states", "method": {"name": "r²SCAN+U (U = 1.7 eV on Mn), with Löwdin's projections of the states", "program": "our DFT code", "known_error": "In our tests on eleven compounds of Cr to Ni, VASP's U, which acts on other orbitals than our DFT code's, gave the d states 1 to 9 points more of the valence edge, in one made the lowest empty state another band's, and moved the d states' centre up by up to 0.4 eV and the anion's p down by up to 0.6 in the five where those were compared, while another choice of orbitals often changes a share by 10 to 60% of itself."}, "notes": ["Our DFT code projects the states on free atoms' orbitals, made orthogonal by Löwdin's method, and our own script averages over energy, so counts and shares are approximate.", "A shell's centre is the mean energy of the middle 80% of its filled states, over all its element's atoms, and its marks are the means around their 10% and 90% points. Its count includes its share of the bonds, so a formally empty shell has one too.", "What a shell has below the lowest energy that is counted, as in the 2s bands of N, O and F, is left out, so its count can be short.", "Energies are from the valence-band top, and states are counted down to −12 eV, or −17 for As 4s. A shell may have gaps between its marks, so its centre is a mean and needn't be a level. Weight in a distant band can pull a mark far out, and the centre too.", "The U lowers the filled states of the shell that it acts on and raises the empty ones, so these figures depend on its size.", "The shares of the highest filled and the lowest empty state are means over any states that are degenerate with them. Those within 0.3 eV can differ, since a flatter band nearby can outweigh that state.", "The rest of the states lies in shells that aren't named, such as most elements' outer s, or in no orbital, as between the atoms. Most metals' empty p shells aren't projected on, so their neighbours' counts and shares take in part of that weight.", "The empty d shell of Sr is projected on for the shares, and not for the counts.", "The d shell of Sr is wide enough to take in part of the neighbours' states, so its weight in the filled states can be too high.", "The remaining notes are on the crystal's structure and ground state.", "In our tests on oxides, the gap in r²SCAN with a U missed measured ones by 0.5 eV on average, and was about as often too wide as too narrow.", "r²SCAN+U can choose the wrong magnetic order, or give one to a crystal that really has none."], "caution": "The crystal's structure or ground state is in some doubt; see the notes after the results.", "structure": {"cell": {"a": 5.341, "c": 8.052}, "sites": [["Sr", "4d", 0, 0.5, 0.25], ["Mn", "2a", 0, 0, 0], ["As", "2b", 0, 0, 0.5], ["O", "4e", 0, 0, 0.2766], ["O", "8h", 0.2251, 0.2824, 0]], "relaxed_in": "r²SCAN+U (U = 1.7 eV on Mn)", "starting_structure": "a calculated one from the Alexandria database"}, "values": {"filled_shells": {"Mn 3d": {"electrons_per_atom": 4.9, "centre_eV": -3.83, "lower_mark_eV": -6.0, "upper_mark_eV": -1.1}, "As 4s": {"electrons_per_atom": 0.6, "centre_eV": -10.01, "lower_mark_eV": -10.9, "upper_mark_eV": -8.2}, "As 4p": {"electrons_per_atom": 1.1, "centre_eV": -6.3, "lower_mark_eV": -7.0, "upper_mark_eV": -4.3}, "O 2p": {"electrons_per_atom": 5.1, "centre_eV": -2.94, "lower_mark_eV": -6.4, "upper_mark_eV": -1.0}}, "shares_within_0.3_eV_of_the_valence_band_top_percent": {"O 2p": 54, "Mn 3d": 38, "As 4p": 1, "As 4s": 1, "the rest": 6}, "shares_within_0.3_eV_of_the_conduction_band_bottom_percent": {"Mn 3d": 47, "O 2p": 37, "As 4s": 6, "As 4p": 1, "Sr 4d": 1, "the rest": 8}, "shares_of_the_highest_filled_state_percent": {"O 2p": 55, "Mn 3d": 38, "As 4s": 1, "the rest": 6}, "shares_of_the_lowest_empty_state_percent": {"Mn 3d": 45, "O 2p": 39, "As 4s": 9, "the rest": 7}, "other_spins_edge_below_the_valence_band_top_eV": 0.57, "other_spins_edge_above_the_conduction_band_bottom_eV": 1.4, "top_and_bottom_have_opposite_spins": false}, "ground_state": {"method": "r²SCAN+U", "program": "our DFT code", "energy_above_hull_meV_per_atom": 99, "magnetic_order": "ferromagnetic"}, "notes_on_the_results": {"notes": ["The remaining notes are on the crystal's structure and ground state.", "The gap depends on the magnetic order: on the k-points of the final runs in r²SCAN+U, an order with opposed spins at +11.3 meV per Mn has a gap about 0.5 eV wider than the given order's.", "The electrons with a U may settle in several states, and this is the lowest that a search found in this cell."]}, "run_times": {"this_property": ["Our DFT code, r²SCAN+U single point with density of states, 2 runs (10 atoms, 7×7×7 k-mesh, 14×14×14 k-mesh for the density of states, spin-polarised): 34 to 44 s each on 16 vCPUs (AMD EPYC).", "Of these, the runs added for the analysis of the shells (methods run: r²SCAN+U) used 9.1 vCPU-minutes.", "Of these, the runs added for the analysis of the band edges (methods run: r²SCAN+U) used 12 vCPU-minutes.", "A calculation may also rest on runs that weren't added for it."]}}